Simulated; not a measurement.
{"formula": "C9H11IO3", "space_group": "P-1", "property": "band gap", "method": {"name": "HSE06, without phonons or spin–orbit coupling, but for the values that name the coupling", "program": "dft", "known_error": "In our tests on crystals of molecules or rare-gas atoms, HSE06's gap was 2 to 4.6 eV narrower than our G₀W₀'s and 3.8 narrower than one measured band gap, though 0.3 above one edge of absorption."}, "notes": ["HSE06's band edges were sought on its k-mesh, at points where the ground state's bands lie at or near their edges, and where its own levels pointed to a narrower gap. So a place that symmetry doesn't fix is usually taken from those bands, and is only rough.", "The change that spin–orbit coupling makes to the gap is from HSE06 made self-consistent with it.", "Coordinates of k are in the reciprocal axes of the conventional cell."], "values": {"band_gap_eV": 5.05, "gap_type": "indirect", "valence_top_at": "zone-boundary point k = (0, 0, 0.5)", "conduction_bottom_at": "near k = (0.41, 0.36, −0.53)", "least_direct_gap_eV": 5.17, "least_direct_gap_at": "near k = (0.31, 0.27, −0.53)", "band_gap_with_spin_orbit_eV": 4.94, "least_direct_gap_with_spin_orbit_eV": 5.04}, "structure": {"cell": {"a": 7.546, "b": 7.859, "c": 9.294, "alpha": 103.77, "beta": 110.66, "gamma": 102.84}, "sites": [["C", "2i", 0.0216, 0.309, 0.3106], ["C", "2i", 0.0211, 0.4127, 0.7606], ["C", "2i", 0.0809, 0.5137, 0.3422], ["C", "2i", 0.1574, 0.2134, 0.2605], ["C", "2i", 0.1634, 0.9948, 0.8848], ["C", "2i", 0.1837, 0.8037, 0.8339], ["C", "2i", 0.2005, 0.5264, 0.9197], ["C", "2i", 0.214, 0.7293, 0.9757], ["C", "2i", 0.3524, 0.2241, 0.3877], ["H", "2i", 0.0243, 0.7376, 0.2732], ["H", "2i", 0.0164, 0.2812, 0.4196], ["H", "2i", 0.0995, 0.7422, 0.0198], ["H", "2i", 0.194, 0.2637, 0.1706], ["H", "2i", 0.206, 0.6045, 0.4584], ["H", "2i", 0.1959, 0.4692, 0.0153], ["H", "2i", 0.3368, 0.5141, 0.9071], ["H", "2i", 0.3594, 0.8162, 0.0778], ["H", "2i", 0.4201, 0.1324, 0.3358], ["H", "2i", 0.4576, 0.3656, 0.4408], ["H", "2i", 0.4629, 0.8287, 0.8796], ["O", "2i", 0.03, 0.0178, 0.173], ["O", "2i", 0.2968, 0.1437, 0.9666], ["O", "2i", 0.3403, 0.8096, 0.7847], ["I", "2i", 0.3333, 0.1454, 0.5901]], "relaxed_in": "r²SCAN+rVV10", "starting_structure": "a measured one from the Crystallography Open Database"}, "ground_state": {"method": "r²SCAN+rVV10", "program": "dft", "energy_above_hull_meV_per_atom": 197, "band_gap_eV": 4.11, "band_gap_with_spin_orbit_eV": 4.02, "magnetic_order": "none"}, "notes_on_the_results": {"notes": ["The remaining notes are on the crystal's structure and ground state.", "Its volume ends 6% smaller than in the measured structure from which it began. The calculation leaves out thermal and zero-point expansion."]}, "run_times": {"this_property": ["HSE06 single point with band energies, 2 runs (48 atoms, 12 k-points): 24 s (bands at 3 k-points) and 51 s (bands at 9 k-points) on 16 vCPUs (Intel Xeon).", "HSE06+SOC single point with band energies (48 atoms, 12 k-points, bands at 3 k-points): 2.1 min on 32 vCPUs (Intel Xeon).", "Together these used 89 vCPU-minutes."]}}